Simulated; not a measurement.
{"material": "amorphous Zr₅₁Hf₃₅Zn₁₄ oxide", "family": "optical oxide films and glasses", "design": {"base": "Zr", "second": "Hf", "second_percent": 35, "third": "Zn", "third_percent": 14, "fourth": null, "fourth_percent": 0}, "nominal_atomic_percent": {"Hf": 12.24, "O": 65.03, "Zn": 4.9, "Zr": 17.83}, "method": "One cell of this glass, which learned potentials quenched from the melt and DFT then relaxed. One cell's values scatter about the glass's. Springs kept the hot anions from pairing. So fast a quench leaves more disorder than a real glass has, and the composition may really crystallise or unmix. VASP then calculated the cells in r²SCAN+rVV10 at one k-point, without spin. A cell counts as relaxed if no force is over 0.15 eV/Å. A learned potential proposes how the ions follow a strain or a field, and directions in which it slides are pinned. That can leave one cell's modulus a fifth too high. The moduli are Voigt's averages, an upper bound. Neighbours are counted within 1.32 times the cation's usual distance to its three nearest anions, and their means are over the cations. The mean bond length averages each kind of bond's median. The formation energy is from the elements' crystals and molecules, whose runs had their own cutoff and k-meshes, with no correction. The electrons' responses are plain r²SCAN's. The spectrum is of independent electrons on a finer mesh, with the empty bands raised by HSE06's shift. Tauc's line is fitted where α is 30,000 to 200,000 per cm, and no gap is given where it ends well below the cells' lowest transitions. The index is at 633 nm, from ε∞ in a finite field, with that spectrum's dispersion.", "check_against_measurements": {"summary": "Against measurements on dense films and bulk glasses of oxides and oxynitrides, this method's mean error, and its root-mean-square error in a change, were: density 1% low and 5% (45 cases); Young's modulus 18% low and 21% (29 cases); index 1% high and 3% (34 cases); dielectric constant κ 3% low and 37% (76 cases); Tauc gap 13% low and 23% (31 cases, and 1 with no value). Over amorphous materials of all sorts, they were 1% high and 2% for 50 bond lengths, and 1% high and 13% for 53 coordination numbers. No formation energy or thermal conductivity was compared.", "properties": {"density": {"bar": "met", "least_change_taken_as_resolved": "12%"}, "Young's modulus": {"bar": "missed, with an error in a change of 21% (23% among films), against a bar of 11% and 64% for predicting no change", "least_change_taken_as_resolved": "26%"}, "refractive index": {"bar": "missed, with an error in a change of 4.1% among films, against a bar of 3.5% and 19% for predicting no change", "least_change_taken_as_resolved": "7%"}, "dielectric constant κ": {"bar": "missed, with an error in a change of 37% (45% among films), against a bar of 15% and 90% for predicting no change", "least_change_taken_as_resolved": "57%"}, "Tauc gap": {"bar": "missed, with an error in a change of 23%, against a bar of 9% and 39% for predicting no change", "least_change_taken_as_resolved": "26%"}, "mean bond length": {"bar": "missed, with an error in a change of 2.7% among films, against a bar of 2% and 22% for predicting no change", "least_change_taken_as_resolved": "4%"}, "mean coordination number": {"bar": "missed, with an error in a change of 13% (15% among films), against a bar of 10% and 69% for predicting no change", "least_change_taken_as_resolved": "17%"}}}, "known_limit": "In the comparison with measurements, five of nine films with much La or Zr had a calculated κ of 1.6 to 1.8 times the measured one, though two of LaLuO₃ had a third too little. So a rise in κ that comes from adding either may not be real.", "atoms_in_the_cell": {"Hf": 12, "O": 65, "Zn": 5, "Zr": 18}, "density_g_per_cm3": 6.779, "youngs_modulus_gpa": 115.394, "mean_coordination": 6.086, "mean_bond_length_angstrom": 2.104, "formation_energy_ev_per_atom": -3.464, "static_dielectric_constant": 20.337, "refractive_index": 2.114, "tauc_gap_ev": 5.195, "bulk_modulus_gpa": 109.064, "shear_modulus_gpa": 43.589, "electronic_dielectric_constant": 4.327, "hse06_gap_between_levels_at_gamma_ev": 4.953, "failures": [], "structure_from_the_learned_potential": {"cubic_cell_side_angstrom": 10.821, "positions_angstrom": {"Hf": [[4.049, 10.628, 6.212], [9.356, 0.579, 9.567], [8.2, 6.808, 8.031], [5.065, 4.784, 8.183], [5.803, 0.094, 0.4], [0.948, 6.288, 7.055], [2.547, 8.826, 1.743], [9.551, 8.065, 5.45], [0.118, 6.87, 2.273], [5.337, 6.449, 0.6], [2.275, 1.792, 3.571], [9.735, 1.364, 4.524]], "O": [[8.004, 0.557, 5.249], [9.626, 6.898, 3.779], [10.807, 4.86, 2.84], [2.74, 0.81, 7.462], [0.717, 4.565, 0.34], [7.184, 7.975, 4.367], [10.099, 7.378, 7.292], [3.142, 2.33, 1.612], [3.811, 3.575, 6.998], [7.983, 0.278, 7.988], [4.288, 7.698, 1.703], [9.389, 9.889, 0.267], [4.44, 6.515, 9.5], [9.148, 0.166, 2.985], [6.164, 6.336, 7.365], [0.495, 8.884, 2.521], [10.278, 1.503, 0.337], [5.153, 4.621, 5.018], [3.8, 1.461, 4.914], [1.582, 7.291, 0.583], [2.494, 3.778, 3.909], [8.757, 2.525, 8.821], [6.464, 10.138, 2.121], [9.793, 7.272, 0.686], [5.149, 9.381, 7.382], [1.136, 4.481, 8.268], [10.788, 10.159, 8.635], [6.432, 2.271, 3.947], [4.521, 1.417, 10.134], [0.935, 1.219, 5.105], [7.457, 5.012, 3.782], [1.994, 0.149, 2.232], [5.599, 10.155, 4.858], [3.451, 9.229, 3.569], [8.512, 3.84, 0.883], [5.964, 2.074, 1.38], [1.316, 7.097, 8.933], [2.39, 9.47, 6.132], [1.302, 9.879, 0.13], [4.717, 7.195, 4.594], [5.841, 4.679, 1.408], [8.948, 8.167, 9.326], [2.096, 6.857, 3.098], [7.124, 6.491, 10.079], [8.432, 6.012, 5.972], [3.478, 4.058, 9.456], [6.766, 7.405, 1.735], [0.053, 4.851, 5.979], [0.342, 1.9, 7.648], [3.931, 10.028, 0.651], [9.091, 5.097, 8.595], [7.935, 8.458, 6.778], [0.342, 1.9, 2.759], [6.467, 3.537, 7.197], [5.631, 1.105, 6.998], [7.389, 0.908, 10.29], [6.266, 9.12, 10.232], [3.494, 5.171, 0.883], [10.216, 9.999, 5.623], [9.032, 2.993, 3.24], [9.232, 2.994, 5.745], [2.875, 6.299, 6.38], [1.775, 2.019, 9.95], [0.769, 7.51, 5.385], [6.08, 3.758, 9.659]], "Zn": [[2.628, 5.074, 2.563], [7.942, 4.624, 10.103], [3.219, 4.697, 5.404], [5.235, 8.133, 8.768], [7.016, 0.423, 3.567]], "Zr": [[2.277, 2.675, 8.218], [7.138, 3.461, 2.438], [5.41, 2.706, 5.569], [6.799, 1.948, 8.549], [2.718, 7.798, 4.848], [6.496, 6.222, 5.195], [10.667, 10.735, 1.772], [7.937, 8.232, 0.306], [5.574, 8.575, 3.27], [10.012, 3.584, 7.505], [9.427, 4.798, 4.44], [2.649, 0.748, 0.302], [10.367, 3.312, 1.435], [4.576, 3.272, 0.438], [7.025, 10.154, 6.492], [2.066, 5.549, 10.163], [0.848, 10.762, 6.84], [0.115, 8.411, 10.01]]}}, "structure_relaxed_by_dft": {"cubic_cell_side_angstrom": 10.806, "positions_angstrom": {"Hf": [[4.022, 10.596, 6.16], [9.341, 0.604, 9.538], [8.182, 6.813, 8.041], [5.034, 4.776, 8.161], [5.81, 0.099, 0.413], [0.93, 6.281, 7.04], [2.55, 8.819, 1.759], [9.505, 8.041, 5.435], [0.124, 6.86, 2.271], [5.341, 6.448, 0.6], [2.266, 1.78, 3.56], [9.72, 1.37, 4.523]], "O": [[8.005, 0.558, 5.247], [9.608, 6.869, 3.765], [0.032, 4.853, 2.844], [2.721, 0.808, 7.407], [0.74, 4.566, 0.348], [7.217, 8.004, 4.399], [10.077, 7.364, 7.278], [3.141, 2.321, 1.612], [3.787, 3.55, 6.971], [7.946, 0.296, 7.977], [4.292, 7.71, 1.697], [9.405, 9.886, 0.253], [4.399, 6.495, 9.492], [9.12, 0.188, 2.962], [6.154, 6.326, 7.374], [0.492, 8.875, 2.519], [10.29, 1.515, 0.319], [5.15, 4.615, 5.053], [3.798, 1.442, 4.876], [1.58, 7.293, 0.582], [2.504, 3.757, 3.899], [8.698, 2.546, 8.837], [6.525, 10.09, 2.092], [9.774, 7.279, 0.701], [5.131, 9.329, 7.305], [1.111, 4.472, 8.254], [10.766, 10.126, 8.63], [6.446, 2.278, 3.951], [4.577, 1.422, 10.076], [0.928, 1.209, 5.098], [7.448, 5.017, 3.777], [1.991, 0.14, 2.238], [5.608, 10.162, 4.808], [3.442, 9.229, 3.602], [8.509, 3.857, 0.884], [5.956, 2.064, 1.382], [1.315, 7.091, 8.911], [2.371, 9.424, 6.148], [1.33, 9.869, 0.134], [4.734, 7.179, 4.565], [5.818, 4.672, 1.431], [8.936, 8.159, 9.329], [2.104, 6.866, 3.083], [7.103, 6.496, 10.081], [8.421, 6.019, 5.965], [3.468, 4.039, 9.424], [6.763, 7.382, 1.756], [0.044, 4.828, 5.97], [0.29, 1.865, 7.665], [3.951, 10.042, 0.691], [9.09, 5.103, 8.577], [7.927, 8.453, 6.807], [0.341, 1.892, 2.756], [6.435, 3.506, 7.209], [5.594, 1.074, 6.983], [7.409, 0.882, 10.293], [6.239, 9.1, 10.214], [3.494, 5.166, 0.88], [10.182, 9.98, 5.614], [9.035, 3.003, 3.226], [9.207, 2.986, 5.732], [2.882, 6.287, 6.395], [1.816, 2.02, 9.922], [0.758, 7.487, 5.361], [6.057, 3.793, 9.66]], "Zn": [[2.589, 5.058, 2.549], [7.928, 4.605, 10.069], [3.206, 4.686, 5.396], [5.204, 8.113, 8.732], [7.02, 0.428, 3.552]], "Zr": [[2.258, 2.669, 8.176], [7.135, 3.466, 2.431], [5.396, 2.684, 5.565], [6.729, 1.923, 8.57], [2.713, 7.766, 4.853], [6.494, 6.217, 5.188], [10.653, 10.729, 1.768], [7.928, 8.248, 0.326], [5.586, 8.572, 3.266], [9.974, 3.567, 7.503], [9.424, 4.795, 4.431], [2.648, 0.739, 0.305], [10.362, 3.309, 1.426], [4.565, 3.275, 0.431], [7.008, 10.138, 6.474], [2.078, 5.559, 10.136], [0.835, 10.716, 6.831], [0.119, 8.41, 9.997]]}}, "run_times": ["melt and quench on the learned potential PET-MAD-S 1.6 (with VASP's single points, to correct its pressure), 6 runs (100 to 103 atoms): 6,151 to 8,101 s each on 4 vCPUs (AMD EPYC).", "r²SCAN+rVV10 relaxation in VASP, 6 runs (100 to 103 atoms): 479 to 2,205 s each on 16 vCPUs (AMD EPYC, Intel Xeon).", "r²SCAN response to a field in VASP, 4 runs (100 to 103 atoms): 944 to 2,025 s each on 16 vCPUs (AMD EPYC, Intel Xeon).", "r²SCAN+rVV10 force constants in VASP, 4 runs (100 to 103 atoms): 1,011 to 1,507 s each on 16 vCPUs (AMD EPYC, Intel Xeon).", "r²SCAN+rVV10 elastic constants in VASP, 6 runs (100 to 103 atoms): 1,952 to 6,869 s each on 16 vCPUs (AMD EPYC, Intel Xeon).", "HSE06 levels in VASP, 4 runs (100 to 103 atoms): 171 to 365 s each on 16 vCPUs (AMD EPYC, Intel Xeon).", "r²SCAN optical spectrum in VASP, 4 runs (100 to 103 atoms): 532 to 1,374 s each on 16 vCPUs (AMD EPYC)."]}